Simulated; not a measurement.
{"formula": "K3TiBr7", "space_group": "Cm", "property": "relaxed structure and formation energy", "method": {"name": "r²SCAN+rVV10", "program": "dft"}, "notes": ["A learned potential took the relaxation's first steps, and DFT finished it. No distortion of lower symmetry was looked for, except any that an order of spins or orbitals brings, so the crystal may be unstable against one.", "The hull is built from a list of measured and predicted phases of these elements, in the same method. Most of those were relaxed by a learned potential and then loosely by DFT, which in a few left the potential's cell as it was.", "In our tests the cohesive energies of 22 transition metals missed by 0.4 eV per atom on average, and a compound carries its elements' errors in proportion.", "A label such as K1 counts that element's sites, in the structure's order.", "The formation energy is relative to bcc K, ω-Ti (lower in r²SCAN+rVV10 than its usual form) and solid Br₂.", "Our list of phases has no other structure of this formula, so none was compared.", "The gap of a halide in r²SCAN+rVV10 is typically 25 to 35% too narrow, by our tests."], "caution": "Some of these results are doubtful; see the notes after them.", "values": {"formation_energy_eV_per_atom": -1.646, "energy_above_hull_meV_per_atom": 79, "cohesive_energy_eV_per_atom": 3.29, "band_gap_eV": 1.17, "gap_is_direct": false, "least_direct_gap_eV": 1.19, "density_g_per_cm3": 3.35, "volume_Å3_per_atom": 32.61, "magnetic_order": "none", "dimensions_of_bonding": 3, "is_polar": true, "nearest_neighbours_Å": {"Ti–Br": 2.51, "K–Br": 3.02}, "neighbours": {"K1": "12 Br (3 at 3.27 to 3.36 and 9 at 3.79 to 4.11 Å)", "K2": "7 Br (5 at 3.02 to 3.22 and 2 at 3.67 Å) [distorted KBr₇ pentagonal bipyramid]", "Ti": "6 Br at 2.51 to 2.55 Å [TiBr₆ octahedron]", "Br1 and Br2": "1 Ti at 2.53 to 2.55 Å and 3 K at 3.22 to 3.28 Å", "Br3": "4 K (2 at 3.02, 1 at 3.36 and 1 at 4.02 Å)", "Br4 and Br5": "1 Ti at 2.51 to 2.52 Å and 4 K (1 at 3.20 to 3.22 and 3 at 3.67 to 4.11 Å)"}, "lowest_mixture_of_other_formulas": [{"formula": "K2TiBr6", "space_group": "P2_1/c", "share_of_atoms": 0.818, "formation_energy_eV_per_atom": -1.669, "structure_is_from": "Alexandria"}, {"formula": "KBr", "space_group": "Fm-3m", "share_of_atoms": 0.182, "formation_energy_eV_per_atom": -1.979, "structure_is_from": "the Materials Project"}], "energy_above_that_mixture_meV_per_atom": 79}, "structure": {"cell": {"a": 9.113, "b": 10.915, "c": 7.376, "beta": 102.07}, "sites": [["K", "2a", 0, 0, 0], ["K", "4b", -0.0068, 0.2767, 0.5227], ["Ti", "2a", 0.4928, 0, 0.0246], ["Br", "2a", 0.3337, 0, 0.2715], ["Br", "2a", 0.6481, 0, 0.7774], ["Br", "2a", 0.9844, 0, 0.5408], ["Br", "4b", 0.1617, 0.3371, 0.1943], ["Br", "4b", 0.3233, 0.1634, 0.8537]], "relaxed_in": "r²SCAN+rVV10", "before_relaxation": {"source": "a calculated one from the Alexandria database", "space_group": "Cm", "cell": {"a": 9.943, "b": 10.684, "c": 7.928, "beta": 105.37}, "sites": [["K", "2a", 0, 0, 0], ["K", "4b", 0.0019, 0.2814, 0.5475], ["Ti", "2a", 0.4841, 0, 0.0409], ["Br", "2a", 0.3326, 0, 0.2613], ["Br", "2a", 0.6403, 0, 0.8326], ["Br", "2a", 0.9408, 0, 0.5854], ["Br", "4b", 0.1348, 0.33, 0.2134], ["Br", "4b", 0.3282, 0.1661, 0.8602]]}}, "notes_on_the_results": {"notes": ["The crystal's relaxation moved far from the starting structure.", "No moments survive from a start with parallel spins.", "The band gap is indirect, from the zone-boundary point k = (0, 1, 0) to Γ. The least direct gap lies at the zone-boundary point k = (0, 1, 0). Here k is in the reciprocal axes of the conventional cell."], "on_the_method": {"known_error": "On compounds with a large volume per atom in our tests, it missed measured formation enthalpies by 0.06 eV per atom and volumes by 1.7% on average. Its competing phases and elements may have used any of our builds. Put on one zero, their energies agreed within 0.13 meV per atom in nine of ten, but about one magnetic run in fifty ended in another state."}}, "run_times": {"relaxation_and_ground_state": ["The learned potential PET-MAD, first guess at the structure, which DFT may not use (11 atoms): 19 s on 4 vCPUs (Intel Xeon).", "r²SCAN+rVV10 single point (11 atoms, 32 k-points, spin-polarised): 32 s on 4 vCPUs (Intel Xeon).", "r²SCAN+rVV10 single point (11 atoms, 120 k-points): 14 s on 16 vCPUs (Intel Xeon).", "r²SCAN+rVV10 relaxation, 2 runs (11 atoms, 32 k-points): 8 s (2 steps) and 9 s (10 steps) on 16 vCPUs.", "r²SCAN+rVV10 single point with band energies (11 atoms, 32 k-points, bands at 72 k-points): 17 s on 16 vCPUs (Intel Xeon).", "r²SCAN+rVV10 single point with band energies (11 atoms, 32 k-points, bands at 26 k-points): 27 s on 4 vCPUs (Intel Xeon).", "Together these used 18 vCPU-minutes."]}}